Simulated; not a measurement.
{"formula": "Ba3Rh2In3", "space_group": "Cmcm", "property": "plasma frequency and Fermi velocity", "method": {"name": "r²SCAN", "program": "The DFT code and BoltzTraP2 26.3.1", "known_error": "In our tests on 28 metals, its plasma frequencies missed the measured ones by 13% in the median and were mostly too high, most of all in the magnets Fe and FeSn, at 1.7 and 2.6 times the measured."}, "notes": ["BoltzTraP2 interpolated the bands from 1396 irreducible k-points. The sums over the Fermi surface are at 300 K, without spin–orbit coupling. The plasma frequency is Drude's, unscreened. All electrons are taken to have one mean free path λ, which isn't calculated. Correlations that make electrons heavier are left out."], "structure": {"cell": {"a": 4.513, "b": 12.562, "c": 17.13}, "sites": [["Ba", "4c", 0, 0.15, 0.25], ["Ba", "8f", 0, 0.4448, 0.1036], ["Rh", "8f", 0, 0.2626, 0.612], ["In", "4c", 0, 0.8514, 0.25], ["In", "8f", 0, 0.1733, 0.0373]], "relaxed_in": "r²SCAN", "starting_structure": "a calculated one from the Alexandria database"}, "values": {"plasma_frequency_eV": 2.53, "rms_fermi_velocity_1e5_m_per_s": 3.3, "resistivity_times_mean_free_path_1e-16_ohm_m2": 27.2, "lowest_plasma_frequency_eV": 1.66, "highest_plasma_frequency_eV": 3.25, "resistivity_times_mean_free_path_along_best_axis_1e-16_ohm_m2": 17.0, "resistivity_times_mean_free_path_along_worst_axis_1e-16_ohm_m2": 58.0}, "ground_state": {"method": "r²SCAN", "program": "dft", "energy_above_hull_meV_per_atom": 25, "magnetic_order": "none"}, "notes_on_the_results": {"notes": ["The plasma frequency is 3.25 eV along a, 2.41 along c and 1.66 along b, with a root mean square of 2.53. On their own k-mesh, these sums have 0.68 states per eV and atom at the Fermi level.", "The resistivity times λ is 17.0 × 10⁻¹⁶ Ω m² along a, 29.3 along c and 58.0 along b, with a harmonic mean of 27.2."]}, "run_times": {"this_property": ["r²SCAN single point with band energies, 10 runs (16 atoms, 120 k-points): from 18 s (bands at 42 k-points) to 64 s (bands at 574 k-points) on 16 vCPUs (AMD EPYC), summing to 7.6 min.", "BoltzTraP2, band interpolation and Boltzmann transport, 5 runs (16 atoms, 12 bands): from 2 s (42 irreducible k-points) to 10 s (1,396 irreducible k-points) on 4 vCPUs (Intel Xeon), summing to 21 s.", "Together these used 2.0 vCPU-hours."]}}